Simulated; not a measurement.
{"formula": "Cs2US2Br4", "space_group": "C2/m", "property": "refractive index and optical absorption", "method": {"name": "r²SCAN with spin–orbit coupling, by independent particles, with the shift that would give HSE06's gap without the coupling, and without excitons, local fields or phonons", "program": "dft", "known_error": "In our tests it missed 15 measured gaps of compounds of Tl, Pb or Bi by 0.4 eV on average, mostly too low, and eight refractive indices were 4% too high."}, "notes": ["Each transition is smeared by 0.1 eV, which limits how well an onset is placed.", "The remaining notes are on the crystal's structure and ground state.", "Where empty 5f levels set the gap, that in r²SCAN+rVV10 can be far narrower than a hybrid functional's, and we haven't tested it against measurement.", "With spin–orbit coupling a gap in r²SCAN+rVV10 is usually too narrow, so it needn't be nearer the real one than the gap without."], "caution": "Some of these results are doubtful; see the notes after them.", "structure": {"cell": {"a": 12.857, "b": 7.688, "c": 6.199, "beta": 88.04}, "sites": [["Cs", "4i", 0.3324, 0, 0.2606], ["U", "2a", 0, 0, 0], ["S", "4i", 0.1484, 0, 0.7692], ["Br", "8j", 0.0895, 0.2568, 0.2436]], "relaxed_in": "r²SCAN+rVV10", "starting_structure": "a calculated one from the Alexandria database"}, "values": {"refractive_index_at_long_wavelengths": 2.01, "electronic_permittivity": 4.06, "refractive_index_at_589_nm": 2.16, "refractive_index_at_589_nm_by_polarisation": {"at 28° from c": 2.07, "along b": 2.08, "at 30° from a": 2.32}, "birefringence_at_long_wavelengths": 0.206, "birefringence_at_589_nm": 0.247, "abbe_number": null, "onset_of_direct_absorption_at_1_per_μm_eV": 2.33, "onset_above_band_gap_eV": 0.07, "onset_of_direct_absorption_at_10_per_μm_eV": 3.27, "direct_absorption_at_589_nm_per_μm": 0, "efficiency_of_an_ideal_solar_cell_0.5_μm_thick_by_direct_absorption_percent": 14.9}, "ground_state": {"method": "r²SCAN+rVV10", "program": "dft", "energy_above_hull_meV_per_atom": 113, "magnetic_order": "none"}, "notes_on_the_results": {"notes": ["Every transition is moved up by 1.24 eV, which without the coupling would make the least direct gap 2.62 eV, as in HSE06. The coupling narrows r²SCAN's least direct gap by 0.29 eV, to 1.09 eV, which the shift makes 2.33 eV. It narrows r²SCAN's band gap by 0.29 eV, and the same change turns the 2.55 eV in HSE06 into 2.26 eV.", "The polarisations' onsets lie close together: their spread, from where one reaches 1 per μm to where all do, is 0.03 eV.", "Up to 9 eV, the mean ε₂, smoothed by 0.1 eV, has peaks of 0.91 at 2.6 eV, 2.9 at 4.1 eV, 3.4 at 6.3 eV and 3.2 at 7.2 eV.", "The mean index rises by 0.1344 from 656 to 486 nm, for an Abbe number of 8.7, which doesn't count, since the crystal absorbs at or near those wavelengths.", "Sunlight (AM1.5G) offers 9.6 mA/cm² above the band gap of 2.26 eV, of which a film 500 nm thick on a mirror, with no reflection at its front, absorbs 8.3 by direct transitions. With only the radiative loss of a perfect absorber with that gap, a film's efficiency would be 14.9%. That is as uncertain as the absorption near the edge.", "Without the coupling, by the same functional and shift, absorption would reach 1 per μm at 2.67 eV, which is 0.12 eV above its band gap of 2.55 eV; the index at 589 nm would be 2.13; a film's efficiency would be 9.0%.", "With an empty 5f shell, the real absorption can begin far under HSE06's gap. UO₃'s begins about 1 eV under it (Wei et al., Chem. Sci. 16, 6744, 2025), and uranyl salts absorb from 2.5 eV (Skrodzki et al., Sci. Rep. 8, 11629, 2018), though our HSE06 gives UO₂F₂ a gap of 5.0 eV. The shift exceeds the unshifted direct gap with the coupling, so the strength of the absorption near the edge is uncertain. r²SCAN misplaces the f levels of uranium, so the transitions from or to them are unreliable."]}, "run_times": {"this_property": ["r²SCAN single point, 2 runs (9 atoms): 12 s (30 k-points) and 25 s (120 k-points) on 4 vCPUs (Intel Xeon).", "r²SCAN single point with band energies (9 atoms, 30 k-points, bands at 77 k-points): 10 s on 16 vCPUs (Intel Xeon).", "r²SCAN single point with band energies (9 atoms, 30 k-points, bands at 47 k-points): 23 s on 4 vCPUs (Intel Xeon).", "HSE06 single point with band energies (9 atoms, 50 k-points, bands at 6 k-points): 4.1 min on 16 vCPUs (Intel Xeon).", "r²SCAN+SOC single point with band energies (9 atoms, 30 k-points, with a search for the band edges over many further k-points): 22 s on 16 vCPUs (Intel Xeon).", "r²SCAN+SOC single point with independent-particle optics (9 atoms, 50 k-points, 1,350-point k-mesh for the optics, 130 empty bands): 45 min on 16 vCPUs (Intel Xeon).", "r²SCAN single point with independent-particle optics (9 atoms, 50 k-points, 1,350-point k-mesh for the optics, 101 bands): 79 s on 16 vCPUs (Intel Xeon).", "r²SCAN single point with independent-particle optics (9 atoms, 50 k-points, 101 bands, k·p interpolation between the k-points): 63 s on 4 vCPUs (Intel Xeon).", "Together these used 14 vCPU-hours."]}}